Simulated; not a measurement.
{"formula": "CoP3", "space_group": "Im-3", "property": "a first look at the mean thermal expansion and, from orthorhombic up, each axis's", "method": {"name": "quasi-harmonic phonons in a learned potential, starting from the crystal as relaxed in r²SCAN", "program": "the learned potential PET-MAD", "settings": {"potential": "PET-MAD"}, "run_in": "PET-MAD", "by_quantity": ["bulk modulus: PET-MAD, Reuss's bound at 300 K, on a structure that the potential relaxed and DFT didn't", "Grüneisen parameter, linear thermal expansion: PET-MAD, quasi-harmonic to first order, on a structure that the potential relaxed and DFT didn't, at 300 K", "heat capacity: PET-MAD, quasi-harmonic to first order, at constant pressure, on a structure that the potential relaxed and DFT didn't, at 300 K", "mean linear thermal expansion: PET-MAD, quasi-harmonic to first order, on a structure that the potential relaxed and DFT didn't"], "in_general": "The potential, not DFT, relaxes the crystal, whose phonons are calculated with it pulled and pushed. Grüneisen's relation gives the expansion, at the volume of 0 K. A potential's phonons can change erratically with strain. Which axis expands most is often wrong. The potential gives the forces and stresses. Our own scripts relax the crystal and take its compliance and force constants by finite differences, phonopy interpolates those, and the scripts sum over the modes.", "caveats": ["This first-order formula was chosen here over the full quasi-harmonic one because it matched measured expansions better, and this crystal may have been among those compared."]}, "structure": {"cell": {"a": 7.69}, "sites": [["Co", "8c", 0.25, 0.25, 0.25], ["P", "24g", 0, 0.1455, 0.3479]], "relaxed_in": "r²SCAN", "starting_structure": "a measured one from the Crystallography Open Database"}, "values": {"mean_linear_thermal_expansion_at_300_K_by_a_learned_potential_in_10⁻⁶/K": 6.5, "mean_linear_thermal_expansion_from_300_to_1000_K_by_a_learned_potential_in_10⁻⁶/K": 7.4, "mean_Grüneisen_parameter_at_300_K_by_a_learned_potential": 1.04, "thermal_pressure_coefficient_at_300_K_by_a_learned_potential_in_MPa/K": 2.51, "Reuss_bulk_modulus_at_300_K_by_a_learned_potential_in_GPa": "127.4 (and 130.1 at 0 K without vibrations)", "heat_capacity_at_constant_pressure_at_300_K_by_a_learned_potential_in_J/(K·mol_of_atoms)": 21.1, "thermal_expansion_along_a_at_300_K_by_a_learned_potential_in_10⁻⁶/K": 6.5, "thermal_expansion_along_b_at_300_K_by_a_learned_potential_in_10⁻⁶/K": 6.5, "thermal_expansion_along_c_at_300_K_by_a_learned_potential_in_10⁻⁶/K": 6.5}, "notes_on_the_results": {"notes": ["Thermal expansion, quasi-harmonic to first order, in the learned potential PET-MAD, which learned r²SCAN. The potential itself relaxed the crystal, to 14.37 Å³ per atom, and every value here is for that structure, which DFT didn't relax. The phonons are on a dense mesh, with the crystal pulled and pushed a little. It leaves out electrons, spins, defects, melting and other changes of phase, and any anharmonicity beyond the modes' shift with strain.", "At 300 K the mean linear coefficient is 6.5 × 10⁻⁶/K. The mean coefficient is 2.0 at 100 K, 5.2 at 200 K, 7.1 at 400 K, 7.4 at 500 K, 7.6 at 700 K, 7.8 at 1000 K and 7.8 at 1300 K, and averages 7.4 from 300 to 1000 K. The modes and the stiffness are kept as at 0 K, so a real crystal's coefficient usually rises further when hot.", "At 300 K the coefficient is the mean Grüneisen parameter, 1.04, times the heat capacity, 2.41 J/(K cm³), over three times the bulk modulus, 128.4 GPa by Reuss's bound, all at the volume that zero-point motion gives at 0 K. The first two multiply to the thermal pressure coefficient, by which the pressure rises at fixed volume: 2.51 MPa/K.", "The lowest third of the modes, at 193 cm⁻¹ on average and with 66% of their kinetic energy on P, have a Grüneisen parameter of 0.67, and add 1.6 × 10⁻⁶/K to the mean coefficient. For the middle third (305 cm⁻¹, 75% on P) those are 1.17 and 2.4, and for the highest (385 cm⁻¹, 84% on P) 1.34 and 2.5.", "Zero-point motion changes the static crystal's volume by +0.54%, and warming to 300 K by a further +0.31%. That takes the bulk modulus from the static crystal's 130.1 GPa to 127.4. The heat capacity at 300 K is 21.0 J/(K·mol of atoms) at constant volume, and 21.1 at constant pressure."]}, "run_times": {"this_calculation": ["The learned potential PET-MAD, relaxation (16 atoms): 12 s on 4 vCPUs (Intel Xeon).", "The learned potential PET-MAD, relaxation, and quasi-harmonic phonons in supercells (16-atom unit cell): 65 s on 4 vCPUs (Intel Xeon).", "Together these used 5.1 vCPU-minutes."]}}